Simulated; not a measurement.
{"formula": "Ag3Cu3P2S8", "space_group": "P1", "property": "point defect", "of": {"defect": "interstitial Ag"}, "method": {"name": "r²SCAN supercell at one k-point, searched from several starting structures in PBEsol, corrected for its size, and set against HSE06's band edges", "program": "VASP 6.6.1, with our DFT code for the band edges and the permittivity, and pydefect 0.10.1 for the correction", "known_error": "This sort of defect wasn't checked systematically, but donors' levels deeper than 0.1 eV were 0.4 eV from measured ones on average, and anion vacancies' 0.6 eV; formation energies were 0.5 eV off for Schottky and Frenkel pairs, nearly all in halides, and a like calculation of neutral oxygen vacancies was 0.8 eV off."}, "notes": ["Charges from +3 to −1 were calculated, in a supercell of 64 atoms whose images lie 11.8 Å apart. There, at one mean-value k-point, away from Γ, VASP relaxed ten defect structures with PBEsol, and then, with r²SCAN, the best at each charge that the defect held. A relaxation stops, often at its first step in the second functional, once it is predicted to gain under 4 meV more in the first or 8 meV in the second, and that gain is counted. One that runs out of steps may have up to 50 meV left. The size correction (after Kumagai and Oba) uses a static permittivity of 9.3 to 9.9 by axis.", "Where Ag has a partly filled d or f shell, its levels are less sure, since r²SCAN misplaces such a shell.", "Each charge's spin was chosen at a k-point that splits degenerate levels, and in PBEsol unless another came close there, so a higher one may be the true one. Only its likeliest places were calculated, so a lower one may have been missed. Only the nearest neighbours are listed, so longer bonds may be left out.", "The remaining notes are on the crystal's structure and ground state.", "r²SCAN puts Cu's and Ag's filled d levels too high, so such a compound's gap is typically 0.6 to 1.1 eV too narrow, and can close."], "values": {"host_band_gap_eV": 2.33, "stable_charges": [1, -1], "further_charges_may_be_stable": true, "transition_levels": [{"charges": "+1/-1", "above_valence_band_eV": 1.89, "below_conduction_band_eV": 0.45}], "formation_energy_with_fermi_level_at_valence_band_top_eV": {"+1": 0.31, "0": 2.25, "-1": 4.08}, "formation_energy_with_fermi_level_in_mid_gap_eV": 1.48, "growth_for_these_energies": {"favours_the_defect": "most", "chemical_potentials_from_elements_at_0_K_eV": {"Ag": 0.0}, "in_equilibrium_with": ["the phases into which the crystal would decompose, in its place", "elemental Ag"]}, "opposite_growth": {"chemical_potentials_from_elements_at_0_K_eV": {"Ag": -0.43}, "in_equilibrium_with": ["the phases into which the crystal would decompose, in its place", "solid AgCu₂PS₄ from the Materials Project", "solid Cu₂PS₄ from Alexandria"], "adds_to_formation_energy_eV": 0.43}, "capture_of_a_carrier": {"charge_before": -1, "captures": "hole", "zero_phonon_line_eV": 1.84, "relaxation_energy_eV": 0.35, "mean_phonon_energy_meV": 23, "huang_rhys_factor": 15.1, "classical_barrier_to_nonradiative_capture_eV": 1.61, "emission_peak_if_radiative_eV": 1.49, "emission_width_at_300_K_eV": 0.32}}, "structure": {"cell": {"a": 6.261, "b": 6.365, "c": 7.705, "alpha": 89.59, "beta": 89.63, "gamma": 89.48}, "sites": [["Ag", "1a", 0, 0, 0], ["Ag", "1a", 0.0079, 0.474, 0.7398], ["Ag", "1a", 0.4834, 0.2983, 0.4914], ["Cu", "1a", 0.0023, 0.4863, 0.2464], ["Cu", "1a", 0.4877, 0.8577, 0.7512], ["Cu", "1a", 0.494, 0.8416, 0.2468], ["P", "1a", 0.4944, 0.3482, 0.0019], ["P", "1a", 0.9805, 0.974, 0.4919], ["S", "1a", 0.313, 0.9351, 0.4967], ["S", "1a", 0.3624, 0.5026, 0.2161], ["S", "1a", 0.4001, 0.0326, 1.0012], ["S", "1a", 0.4005, 0.5022, 0.7772], ["S", "1a", 0.821, 0.363, 0.0141], ["S", "1a", 0.8521, 0.8471, 0.7159], ["S", "1a", 0.859, 0.8161, 0.278], ["S", "1a", 0.8894, 0.2846, 0.4752]], "relaxed_in": "r²SCAN", "starting_structure": "a calculated one from the Materials Project"}, "ground_state": {"method": "r²SCAN", "program": "our DFT code", "energy_above_hull_meV_per_atom": 6, "magnetic_order": "none"}, "notes_on_the_results": {"notes": ["Aligned by the mean electrostatic potential, HSE06's valence-band top lies 0.65 eV below r²SCAN's, and its conduction-band bottom 0.22 eV above r²SCAN's, whose gap is 1.47 eV with the supercell's settings. Unless it is said below, a deep level stays put while those edges move, so its depth changes by that edge's shift.", "The level (+1/−1) takes more than one electron at once, but there the charge 0 lies 0.05 eV higher, so near that a negative U isn't shown.", "At a charge of +1, it has 6 S at 2.59 to 3.07 Å, 2 Cu at 2.69 to 2.77 Å and 2 Ag at 2.73 to 2.99 Å, and one Ag atom has moved 0.8 Å away from it. At a charge of −1, it has 4 S at 2.55 to 2.98 Å, 1 P at 2.73 Å, 3 Ag at 2.78 to 3.03 Å and 1 Cu at 2.80 Å, and one S atom has moved 0.8 Å off its site.", "These energies put the crystal 6 meV per atom above its competing phases of other formulas, which is within the functional's error, so it is taken as level with them, which narrows the chemical potentials' range or fixes them.", "At a charge of −1 the defect can capture a hole from the valence-band top, which frees 1.84 eV. The atoms then move, by 5.2 amu^½ Å in mass-weighted distance, and give 0.35 eV to phonons, so the emission peaks at 1.49 eV. Of that relaxation, 0.05 eV is the correction for the cell's size, mostly for the ions' polarisation beyond it. The motion and its forces are only those within the cell. By the forces that set off that motion, the phonons' mean energy is 23 meV, and so the Huang–Rhys factor is 15. That makes the band 0.21 eV wide at half its height in the cold, and 0.32 eV at 300 K. The two states' parabolas cross 1.6 eV up, which is the classical barrier to capture without light. Any error in HSE06's gap passes into these energies. This capture is at the level (0/−1), 1.84 eV above the valence-band top and 0.50 eV below the conduction-band bottom. That isn't among the levels above, since the state at a charge of 0 misses being stable by 0.05 eV where it comes nearest. In that state, with one unpaired electron and 54% of the atoms' spin on one S and one P, it has 4 S at 2.60 to 2.87 Å, 1 Cu at 2.69 Å, 1 P at 2.72 Å and 3 Ag at 2.75 to 3.12 Å. Stiff modes rule the phonons' mean energy, so the Huang–Rhys factor is a lower bound. This isn't the light of a transition within Ag's own d or f shells, which wasn't calculated. In our tests in GaN, this method's emission peaks were 0.15 to 0.9 eV too low."]}, "run_times": {"this_property": ["Our DFT code, r²SCAN single point (16 atoms, 36 k-points): 21 s on 4 vCPUs (AMD EPYC).", "Our DFT code, HSE06 single point with band energies (16 atoms, 54 k-points, bands at 4 k-points): 3.0 min on 32 vCPUs (AMD EPYC).", "Our DFT code, r²SCAN single point with band energies (16 atoms, 64 k-points, bands at 4 k-points): 13 s on 16 vCPUs (AMD EPYC).", "Our DFT code, r²SCAN DFPT Γ-point phonons, permittivity and Born charges with their ground state (16 atoms, 54 k-points, further k-points of its own for the field's response): 3.4 min on 16 vCPUs (AMD EPYC).", "pydefect, finite-size charge corrections, 11 runs: 2 s each on 4 vCPUs (Intel Xeon), summing to 22 s.", "Its runs, timed or not, include those on the perfect crystal, and any on an element, but not those behind its hull of competing phases."]}}